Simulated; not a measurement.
{"formula": "CdOsBr6", "space_group": "C2/m", "property": "magnetic ground state among collinear orders", "method": {"name": "r²SCAN+rVV10", "program": "dft", "known_error": "On insulators without a U in our tests, it told rightly whether a magnet has a net moment or is an antiferromagnet in 124 of 135, missed measured ordered moments by 0.4 μB on average, and gave an order to 9 of 22 that really have none. Its competing phases and elements may have used any of our builds. Put on one zero, their energies agreed within 0.13 meV per atom in nine of ten, but about one magnetic run in fifty ended in another state."}, "notes": ["The moments are spins alone, and a site's is that within a sphere whose radius is about 0.4 of its atom's shortest bond. That holds only a third to three quarters of a 4d or 5d ion's spin.", "A label such as Br1 counts that element's sites, in the structure's order.", "The values with spin–orbit coupling rest on a further run, with no atom moved and the spins started along c. All the others leave it out.", "Without a U, the gap in r²SCAN+rVV10 of a compound with moments on an open d shell can be several times too narrow.", "With spin–orbit coupling a gap in r²SCAN+rVV10 is usually too narrow, so it needn't be nearer the real one than the gap without.", "The magnetic orders were compared without spin–orbit coupling, which is strong on Os, and can change which is lowest."], "caution": "Some of these results are doubtful; see the notes after them.", "structure": {"cell": {"a": 6.686, "b": 11.091, "c": 6.605, "beta": 109.97}, "sites": [["Cd", "2a", 0, 0, 0], ["Os", "2d", 0, 0.5, 0.5], ["Br", "4i", 0.2722, 0, 0.7202], ["Br", "8j", 0.2291, 0.3409, 0.7379]], "relaxed_in": "r²SCAN+rVV10", "starting_structure": "a calculated one from the Alexandria database"}, "values": {"magnetic_order": "antiferromagnetic", "kind_of_order_is_decided_in_this_method": true, "net_moment_μB_per_formula_unit": 0.0, "site_moments_μB": {"Os": [1.17, -1.17], "Br1": [0.1, -0.1]}, "with_spin_orbit": {"sizes_of_spin_moments_μB": {"Os": 1.11}}, "without_it_on_the_same_k_points": {"sizes_of_spin_moments_μB": {"Os": 1.17}}, "list_of_orders": [{"order": "the ground state's order (spins opposed in half of the Os–Os pairs at 6.47 Å and all at 6.62 Å)", "energy_meV_per_magnetic_atom": -22}, {"order": "spins opposed in none of the Os–Os pairs at 6.47 Å and all at 6.62 Å", "energy_meV_per_magnetic_atom": -14.3}, {"order": "spins opposed in all of the Os–Os pairs at 6.47 Å and all at 6.62 Å", "energy_meV_per_magnetic_atom": -12.6}, {"order": "spins opposed in half of the Os–Os pairs at 6.47 Å and none at 6.62 Å", "energy_meV_per_magnetic_atom": -9.4}, {"order": "parallel spins", "energy_meV_per_magnetic_atom": 0}]}, "ground_state": {"method": "r²SCAN+rVV10", "program": "dft", "energy_above_hull_meV_per_atom": 47}, "notes_on_the_results": {"notes": ["By their coarse meshes of k-points, the list's energies can be several meV off.", "Spins are opposed in half of the Os–Os pairs at 6.48 Å and in all at 6.61 Å. The spins form alternating (1 1 −1) layers, 4.9 Å apart. With its spins parallel, the net moment is 2.00 μB per formula unit, which counts the spin outside the spheres too.", "This is the lowest state found from 11 collinear starts. The list's distances and energies, per Os, are from rougher runs with fewer k-points, on the structure relaxed from parallel spins. With the two compared states relaxed and with the full k-points, this state lies 22 meV per Os below parallel spins. The list leaves out further states, from +2.5 up.", "By the formula's charges, its Os has four 5d electrons, and in an octahedron spin–orbit coupling usually leaves such an ion with no moment (J = 0). So the real crystal may well have no moments on Os, and no order of them. In our tests K₂OsBr₆ and Ba₂YIrO₆ kept their moments even with the coupling, though both are really non-magnetic (Warzanowski et al., doi:10.1103/PhysRevB.108.125120, 2023; and Hammerath et al., arXiv:1707.06027, 2017)."]}}